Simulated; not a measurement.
{"formula": "CsCo(SO4)2", "space_group": "P-1", "property": "band gap", "method": {"name": "HSE06, without phonons or spin–orbit coupling", "program": "dft", "known_error": "In our tests on 44 magnetic insulators of 3d metals, HSE06 missed the measured gap, mostly an edge of absorption, by 0.7 eV on average, and was usually too wide."}, "notes": ["Whether the gap is direct is judged in the zone of the magnetic cell, which is twice as large as the crystal's primitive cell and folds its bands.", "Excitations within a partly filled d shell can absorb light far below this gap.", "The remaining notes are on the crystal's structure and ground state.", "r²SCAN+U can choose the wrong magnetic order, or give one to a crystal that really has none.", "With a U, an order of the d orbitals can distort a crystal far more than it really does."], "structure": {"cell": {"a": 4.829, "b": 4.846, "c": 8.874, "alpha": 88.99, "beta": 88.99, "gamma": 60.88}, "sites": [["Cs", "1a", 0, 0, 0], ["Co", "1b", 0, 0, 0.5], ["S", "2i", 0.3297, 0.3412, 0.3118], ["O", "2i", 0.063, 0.6454, 0.3637], ["O", "2i", 0.2818, 0.0748, 0.3713], ["O", "2i", 0.3331, 0.3325, 0.1479], ["O", "2i", 0.366, 0.7009, 0.6324]], "relaxed_in": "r²SCAN+U (U = 2.3 eV on Co)", "starting_structure": "a calculated one, made by putting other elements into a structure from the Materials Project or the Crystallography Open Database and relaxing it with the learned potential PET-OMat"}, "values": {"band_gap_eV": 2.72, "gap_type": "indirect, but nearly direct", "least_direct_gap_eV": 2.73, "sizes_of_the_largest_moments_within_atomic_spheres_μB": {"Co": 3.14, "O": 0.1}}, "ground_state": {"method": "r²SCAN+U", "program": "dft", "energy_above_hull_meV_per_atom": 3, "band_gap_eV": 1.44, "magnetic_order": "antiferromagnetic", "kind_of_order_is_decided_in_this_method": false}, "notes_on_the_results": {"notes": ["The remaining notes are on the crystal's structure and ground state.", "The crystal's relaxation began in space group P-3 with 12 atoms in the primitive cell, and didn't keep that symmetry."]}, "run_times": {"this_property": ["HSE06 single point with band energies (24 atoms, 30 k-points, bands at 7 k-points, spin-polarised): 2.5 min on 16 vCPUs (Intel Xeon)."]}}